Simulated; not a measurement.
{"formula": "YRh2Ir", "space_group": "R-3m", "property": "band gap", "method": {"name": "HSE06, without phonons or spin–orbit coupling", "program": "dft", "known_error": "In our tests HSE06 closed several narrow gaps, of up to 0.3 eV, and an optical one of 0.75 eV. A zero can also be false where the real crystal has a lower symmetry."}, "structure": {"cell": {"a": 5.236, "c": 26.167}, "sites": [["Y", "3a", 0, 0, 0], ["Y", "6c", 0, 0, 0.1387], ["Rh", "18h", 0.1655, 0.8345, 0.4152], ["Ir", "3b", 0, 0, 0.5], ["Ir", "6c", 0, 0, 0.3325]], "relaxed_in": "r²SCAN", "starting_structure": "a calculated one from the Alexandria database"}, "values": {"band_gap_eV": 0.0, "band_gap_with_spin_orbit_eV": null}, "ground_state": {"method": "r²SCAN", "program": "dft", "energy_above_hull_meV_per_atom": 54, "band_gap_eV": 0.0, "band_gap_with_spin_orbit_eV": 0.0, "magnetic_order": "none"}, "notes_on_the_results": {"notes": ["HSE06 with spin–orbit coupling wasn't run, since so plain a metal would have no gap with it either."]}, "run_times": {"this_property": ["HSE06 single point with band energies (12 atoms, 75 k-points, bands at 10 k-points): 33 s on 16 vCPUs (AMD EPYC)."]}}